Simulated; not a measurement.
{"formula": "GaAl3As4", "space_group": "P-43m", "property": "core-level shift in X-ray photoemission", "of": {"line": "As 3d", "reference": "arsenic, in space group 166"}, "method": {"name": "r²SCAN without spin–orbit coupling, with a core electron taken out of one atom in a supercell of 32 atoms, and the valence electrons relaxed (ΔSCF). Our own script subtracts the reference crystal's result", "program": "VASP 6.6.1, with our DFT code and pydefect 0.10.1 for a charged supercell's images", "known_error": "In our tests on 31 lines of mostly covalent crystals with a gap and no oxygen or halogen, it missed the measured shifts by 0.3 eV on average, usually too high, and by about 0.9 in diamond, AlN and ZnS, while in ionic oxides most shifts were about 1 eV too high."}, "notes": ["The hole leaves the supercell charged. The screening part includes a correction of +0.26 eV for its periodic images, with the electrons' permittivity of 9.0 that our DFT code gives in r²SCAN.", "Counted from the valence band's top, as the known error's measurements of such crystals are too, a shift tells as much of that top as of the atom's charge. Counted from the Fermi level, as most spectra are, the line would lie higher by up to that top's real distance from the conduction band. The top is r²SCAN's, whose error differs between kinds of state, so a small shift between two crystals with unlike tops may be the functional's.", "A positive shift is a higher binding energy than the reference's. The initial-state part is from the level's depth in the ground state, and the screening part is positive where the hole is screened less well than in the reference. Satellites, vibrations and surfaces are left out.", "The level's depth is from the crystal's own cell, and the screening part from two runs of the supercell with the same settings, with the hole and without. There the hole's atom is a species of its own, and the others may have softer PAW files.", "The reference was calculated at its measured structure.", "The remaining notes are on the crystal's structure and ground state.", "The gap in r²SCAN is typically 20 to 30% too narrow, by our tests."], "caution": "Some of these results are doubtful; see the notes after them.", "values": {"binding_energy_from_the_valence_band_top_eV": 40.0, "binding_energy_shift_eV": -1.7, "initial_state_part_eV": -2.2, "screening_part_eV": 0.49, "counted_from": "the valence band's top", "reference_counted_from": "the Fermi level"}, "structure": {"cell": {"a": 5.677}, "sites": [["Ga", "1a", 0, 0, 0], ["Al", "3c", 0, 0.5, 0.5], ["As", "4e", 0.2504, 0.2504, 0.2504]], "relaxed_in": "r²SCAN", "starting_structure": "an ordered model of a disordered alloy, made by putting other elements into a structure from the Materials Project or the Crystallography Open Database and relaxing it with the learned potential PET-OMat"}, "ground_state": {"method": "r²SCAN", "program": "our DFT code", "energy_above_hull_meV_per_atom": 3, "magnetic_order": "none"}, "notes_on_the_results": {"notes": ["In the supercell of the reference, arsenic, the hole raises the Fermi level by 0.2 eV, so these energies may all be too low by up to that much."]}, "run_times": {"this_property": ["Our DFT code, r²SCAN DFPT permittivity and Born charges with their ground state (8 atoms, 5×5×5 k-mesh, 5×5×5 k-mesh for the density and further k-points of its own for the field's response): 31 s on 4 vCPUs (AMD EPYC).", "pydefect, image-charge correction: 2 s on 4 vCPUs (AMD EPYC).", "Its runs, timed or not, include those on its reference."]}}